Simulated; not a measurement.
{"formula": "Sc4SnGe2", "space_group": "I-42d", "property": "plasma frequency and Fermi velocity", "method": {"name": "r²SCAN", "program": "The DFT code and BoltzTraP2 26.3.1", "known_error": "In our tests on 28 metals, its plasma frequencies missed the measured ones by 13% in the median and were mostly too high, most of all in the magnets Fe and FeSn, at 1.7 and 2.6 times the measured."}, "notes": ["BoltzTraP2 interpolated the bands from 180 irreducible k-points. The sums over the Fermi surface are at 300 K, without spin–orbit coupling. The plasma frequency is Drude's, unscreened. All electrons are taken to have one mean free path λ, which isn't calculated. Correlations that make electrons heavier are left out."], "caution": "Some of these results are doubtful; see the notes after them.", "structure": {"cell": {"a": 8.465, "c": 8.351}, "sites": [["Sc", "16e", 0.0709, 0.1745, 0.3133], ["Sn", "4a", 0, 0, 0], ["Ge", "8d", 0.3706, 0.25, 0.125]], "relaxed_in": "r²SCAN", "starting_structure": "a calculated one from the Alexandria database"}, "values": {"plasma_frequency_eV": 0.87, "rms_fermi_velocity_1e5_m_per_s": 2.01, "resistivity_times_mean_free_path_1e-16_ohm_m2": 180, "lowest_plasma_frequency_eV": 0.81, "highest_plasma_frequency_eV": 0.97, "resistivity_times_mean_free_path_along_best_axis_1e-16_ohm_m2": 138, "resistivity_times_mean_free_path_along_worst_axis_1e-16_ohm_m2": 213}, "ground_state": {"method": "r²SCAN", "program": "dft", "energy_above_hull_meV_per_atom": 29, "magnetic_order": "none"}, "notes_on_the_results": {"notes": ["The plasma frequency is 0.81 eV in the ab plane and 0.97 along c, with a root mean square of 0.87. On their own k-mesh, these sums have 0.15 states per eV and atom at the Fermi level.", "The resistivity times λ is 213 × 10⁻¹⁶ Ω m² in the ab plane and 138 along c, with a harmonic mean of 180.", "In this method it has few carriers, whose number rests on a slight overlap of the bands, so these figures are only rough."]}, "run_times": {"this_property": ["r²SCAN single point with band energies, 5 runs (14 atoms, 192 k-points): from 12 s (bands at 36 k-points) to 58 s (bands at 320 k-points) on 16 vCPUs (AMD EPYC), summing to 2.8 min.", "BoltzTraP2, band interpolation and Boltzmann transport, 3 runs (14 atoms, 9 bands): from 3 s (36 irreducible k-points) to 3 s (180 irreducible k-points) on 4 vCPUs (AMD EPYC), summing to 9 s.", "Together these used 45 vCPU-minutes."]}}